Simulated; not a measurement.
{"formula": "Ti", "space_group": "P6_3/mmc", "property": "relaxed structure and ground state", "method": {"name": "SCAN", "program": "VASP 6.6.1", "in_general": "The crystal is relaxed with density functional theory in VASP, a plane-wave PAW code, using SCAN, a meta-GGA functional, with spin. DFT starts from a learned potential's guess (PET-MAD or PET-OMat) where that lies near the starting structure, and from the starting structure too where the guess goes far. A few collinear magnetic orders are tried wherever a moment survives, and the relaxation keeps the starting symmetry unless such an order lowers it. All this is at 0 K, for perfectly ordered crystals, without zero-point energy, spin–orbit coupling, a Hubbard U or long-range dispersion forces. VASP gives the energies, forces and stresses, and our own optimiser moves the atoms and the cell, with the stress corrected for the finite cutoff."}, "structure": {"cell": {"a": 2.928, "c": 4.626}, "sites": [["Ti", "2c", "1/3", "2/3", 0.25]], "relaxed_in": "SCAN", "starting_structure": "a measured one from the Crystallography Open Database", "before_relaxation": {"space_group": "P6_3/mmc", "cell": {"a": 2.95, "c": 4.686}, "sites": [["Ti", "2c", "1/3", "2/3", 0.25]]}}, "values": {"volume_Å3_per_atom": 17.18, "density_g_per_cm3": 4.63, "formation_energy_eV_per_atom": 0.027, "band_gap_eV": 0.0, "magnetic_order": "none"}, "measured": ["Measured at an unlisted temperature: a = 2.950 Å and c = 4.686 Å (Acta Geologica Sinica 87, 1275, 2013; COD 9017383). The relaxed volume is 2.8% smaller."], "notes_on_the_results": {"notes": ["Relaxed Ti: space group P6_3/mmc, 2 atoms in the primitive cell, 17.18 Å³ per atom, 4.63 g/cm³", "Neighbours: Ti has 12 Ti (6 at 2.86 and 6 at 2.93 Å) [anticuboctahedron].", "Formation energy: 0.027 eV per atom, from ω-Ti (space group P6/mmm, ferrimagnetic in SCAN, unlike the real metal; SCAN puts this form 27 meV per atom lower than hcp Ti).", "Magnetism: no moments. No lower state came from starting with parallel spins.", "Band gap (SCAN): none, so it is a metal. The density of states at the Fermi level, averaged over about 0.1 eV, is 0.83 per eV per atom."]}, "run_times": {"this_calculation": ["VASP, SCAN single point, 3 runs (2 atoms, light settings): from 23 s (1,352 k-points) to 51 s (1,352 k-points, spin-polarised) on 4 vCPUs (Intel Xeon), summing to 1.8 min.", "The learned potential PET-OMat, finite-difference Hessian to precondition DFT's relaxation, 2 runs (2 atoms): 10 to 14 s each on 4 vCPUs.", "VASP, SCAN relaxation (2 atoms, 1,764 k-points, 3 steps): 89 s on 4 vCPUs (Intel Xeon).", "VASP, SCAN relaxation (2 atoms, 3,888 k-points, 3 steps): 2.0 min on 16 vCPUs (AMD EPYC).", "VASP, SCAN single point with band energies (2 atoms, 1,521 k-points, bands at 259 k-points): 74 s on 4 vCPUs (Intel Xeon).", "Together these used 52 vCPU-minutes."]}}